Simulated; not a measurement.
{"formula": "C15H12BrNO2S", "space_group": "P-1", "property": "effective masses", "method": {"name": "r²SCAN+rVV10 without spin–orbit coupling or phonons, as the bare bands' conductivity masses, averaged over each edge's carriers at 300 K", "program": "The DFT code and BoltzTraP2 26.3.1"}, "notes": ["A carrier's mass is the harmonic mean over directions.", "The distance to the next band is the least at one k-point, among the states within 0.1 eV of the edge.", "A density-of-states mass gives the effective density of states at 300 K, and can lie under the conductivity mass where a band isn't parabolic.", "Coordinates of k are in the reciprocal axes of the conventional cell.", "The remaining notes are on the crystal's structure and ground state.", "In a crystal of molecules, the gap in r²SCAN+rVV10 was typically 35 to 45% narrower than by G₀W₀ in our tests."], "values": {"electron_mass_mₑ": 7.6, "electron_masses_by_direction_mₑ": {"at 7° from [1−10]": 3.3, "at 4° from the normal to the ab plane": 19, "at 4° from [110]": 27}, "electron_density_of_states_mass_mₑ": 7.2, "effective_density_of_conduction_states_at_300_K_per_cm3": 4.9e+20, "conduction_bottom_at": "zone-boundary point k = (0.5, 0.5, 0.5)", "distance_to_the_next_conduction_band_eV": 0.1, "hole_mass_mₑ": 8.5, "hole_masses_by_direction_mₑ": {"at 11° from [1−10]": 4.0, "at 10° from [111]": 16, "at 15° from [11−1]": 24}, "hole_density_of_states_mass_mₑ": 7.6, "effective_density_of_valence_states_at_300_K_per_cm3": 5.2e+20, "valence_top_at": "zone-boundary point k = (0.5, 0.5, 0)", "distance_to_the_next_valence_band_eV": 0.13}, "structure": {"cell": {"a": 7.587, "b": 7.792, "c": 12.791, "alpha": 88.38, "beta": 86.61, "gamma": 62.69}, "sites": [["C", "2i", 0.0274, 0.1295, 0.1762], ["C", "2i", 0.0591, 0.2478, 0.1022], ["C", "2i", 0.0622, 0.689, 0.9819], ["C", "2i", 0.1178, 0.9296, 0.8325], ["C", "2i", 0.1365, 0.4549, 0.6403], ["C", "2i", 0.2136, 0.742, 0.9914], ["C", "2i", 0.2239, 0.249, 0.5971], ["C", "2i", 0.2392, 0.8642, 0.9166], ["C", "2i", 0.2659, 0.7472, 0.5201], ["C", "2i", 0.2939, 0.5076, 0.6698], ["C", "2i", 0.3393, 0.6725, 0.0806], ["C", "2i", 0.3504, 0.63, 0.6151], ["C", "2i", 0.3917, 0.3037, 0.8379], ["C", "2i", 0.4084, 0.4308, 0.7598], ["C", "2i", 0.4497, 0.5061, 0.2283], ["H", "2i", 0.0371, 0.6026, 0.0428], ["H", "2i", 0.0426, 0.5582, 0.5831], ["H", "2i", 0.0408, 0.4667, 0.71], ["H", "2i", 0.1059, 0.2086, 0.5866], ["H", "2i", 0.1358, 0.0271, 0.7761], ["H", "2i", 0.1563, 0.8947, 0.5409], ["H", "2i", 0.1767, 0.2884, 0.1094], ["H", "2i", 0.1928, 0.6834, 0.4754], ["H", "2i", 0.3026, 0.2365, 0.5211], ["H", "2i", 0.3268, 0.145, 0.651], ["H", "2i", 0.3513, 0.9117, 0.924], ["H", "2i", 0.3813, 0.7553, 0.4682], ["O", "2i", 0.281, 0.2313, 0.845], ["O", "2i", 0.4744, 0.7406, 0.0822], ["N", "2i", 0.3221, 0.5563, 0.1505], ["S", "2i", 0.4571, 0.3501, 0.3279], ["Br", "2i", 0.1908, 0.041, 0.2928]], "relaxed_in": "r²SCAN+rVV10", "starting_structure": "a measured one from the Crystallography Open Database"}, "ground_state": {"method": "r²SCAN+rVV10", "program": "dft", "energy_above_hull_meV_per_atom": 233, "magnetic_order": "none"}, "notes_on_the_results": {"notes": ["The valence band comes within 0.02 eV of its top at the zone-boundary point k = (0.5, 0.5, 0.5) too.", "The remaining notes are on the crystal's structure and ground state.", "Its volume ends 7% smaller than in the measured structure from which it began. The calculation leaves out thermal and zero-point expansion."], "on_the_method": {"known_error": "We have no test on crystals of molecules or on bands as narrow as its electrons' and holes', whose masses depend strongly on the functional, and whose real carriers often hop as small polarons."}}, "run_times": {"this_property": ["r²SCAN+rVV10 single point with band energies, 6 runs (64 atoms, 18 k-points): from 14 s (bands at 2 k-points) to 2.6 min (bands at 320 k-points) on 16 vCPUs (Intel Xeon), summing to 7.1 min.", "BoltzTraP2, band interpolation and Boltzmann transport (64 atoms, 4 bands, 333 irreducible k-points): 3 s on 4 vCPUs (AMD EPYC).", "Together these used 1.9 vCPU-hours."]}}